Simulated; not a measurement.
{"formula": "CoFe(PO4)2", "space_group": "P1", "property": "relaxed structure and formation energy", "method": {"name": "r²SCAN+U (U = 2.3 eV on Co and 2.5 eV on Fe)", "program": "dft", "known_error": "On oxides and halides with a U in our tests, it missed measured formation enthalpies by 0.03 eV per atom and volumes by 1% on average. Its competing phases and elements may have used any of our builds. Put on one zero, their energies agreed within 0.13 meV per atom in nine of ten, but about one magnetic run in fifty ended in another state."}, "notes": ["A learned potential took the relaxation's first steps, and DFT finished it. No distortion of lower symmetry was looked for, except any that an order of spins or orbitals brings, so the crystal may be unstable against one.", "The hull is built from a list of measured and predicted phases of these elements, in the same method. Most of those were relaxed by a learned potential and then loosely by DFT, which in a few left the potential's cell as it was.", "The energies of the metals with a U, and of O₂, F₂ and Cl₂, each have a shift that is fitted to measured formation enthalpies.", "A label such as Co1 counts that element's sites, in the structure's order.", "The formation energy is relative to Co's fitted energy, Fe's fitted energy, black P (measured enthalpies usually start from red P or else from white P, which lies higher) and O₂'s fitted energy.", "In our tests on oxides, the gap in r²SCAN with a U missed measured ones by 0.5 eV on average, and was about as often too wide as too narrow.", "r²SCAN+U can choose the wrong magnetic order, or give one to a crystal that really has none.", "With a U, an order of the d orbitals can distort a crystal far more than it really does."], "caution": "Some of these results are doubtful; see the notes after them.", "values": {"formation_energy_eV_per_atom": -2.012, "energy_above_hull_meV_per_atom": 68, "band_gap_eV": 0.47, "gap_is_direct": false, "least_direct_gap_eV": 0.52, "density_g_per_cm3": 3.59, "volume_Å3_per_atom": 11.75, "magnetic_order": "ferrimagnetic", "kind_of_order_is_decided_in_this_method": false, "net_moment_μB_per_formula_unit": 0.33, "dimensions_of_bonding": 3, "is_polar": true, "nearest_neighbours_Å": {"P–O": 1.51, "Co–O": 1.87, "Fe–O": 1.9}, "neighbours": {"Co1": "6 O at 1.87 to 2.10 Å [CoO₆ octahedron, uneven bonds, angles 76 to 103°]", "Co2 and Co3": "6 O at 2.03 to 2.08 Å [CoO₆ octahedron, angles 76 to 104°]", "Fe1, Fe2 and Fe3": "6 O at 1.90 to 2.11 Å [FeO₆ octahedron, uneven bonds, angles 75 to 102°]", "P1, P2, P3, P4, P5 and P6": "4 O at 1.51 to 1.56 Å", "O1, O4, O8, O9, O12, O13, O16, O17 and O21": "1 P at 1.51 Å and 1 Fe at 1.90 to 1.91 Å (P–O–Fe 149 to 152°)", "O2, O6, O10, O11, O14, O15, O18, O19 and O22": "1 P at 1.56 Å, 1 Fe at 2.07 to 2.11 Å and 1 Co at 2.04 to 2.08 Å", "O3, O7 and O23": "1 P at 1.56 Å and 2 Co at 2.03 to 2.10 Å", "O5, O20 and O24": "1 P at 1.51 to 1.52 Å and 1 Co at 1.87 to 1.90 Å (P–O–Co 147 to 149°)"}, "shortest_distances_of_other_pairs_Å": {"Co–Co": 2.89, "Co–Fe": 2.91}, "lowest_mixture_of_other_formulas": [{"formula": "Co3Fe4(PO4)6", "space_group": "P-1", "share_of_atoms": 0.771, "formation_energy_eV_per_atom": -2.156, "structure_is_from": "the Materials Project"}, {"formula": "CoP2O6", "space_group": "C2/c", "share_of_atoms": 0.188, "formation_energy_eV_per_atom": -2.231, "structure_is_from": "the Materials Project"}, {"formula": "O2", "share_of_atoms": 0.042}], "energy_above_that_mixture_meV_per_atom": 68}, "structure": {"cell": {"a": 8.273, "b": 8.296, "c": 8.314, "alpha": 62.08, "beta": 62.14, "gamma": 62.23}, "sites": [["Co", "1a", 0, 0, 0], ["Co", "1a", 0.1445, 0.1454, 0.1435], ["Co", "1a", 0.6472, 0.6464, 0.6451], ["Fe", "1a", 0.2916, 0.2913, 0.2899], ["Fe", "1a", 0.5017, 0.5, 0.4994], ["Fe", "1a", 0.7927, 0.7926, 0.7903], ["P", "1a", 0.0988, 0.6943, 0.3942], ["P", "1a", 0.1949, 0.5993, 0.8949], ["P", "1a", 0.3954, 0.0971, 0.6932], ["P", "1a", 0.6006, 0.8968, 0.1934], ["P", "1a", 0.6945, 0.3967, 0.0958], ["P", "1a", 0.8975, 0.1942, 0.5974], ["O", "1a", 0.0413, 0.6431, 0.8173], ["O", "1a", 0.0521, 0.2065, 0.3945], ["O", "1a", 0.0853, 0.8971, 0.2392], ["O", "1a", 0.1424, 0.5382, 0.3208], ["O", "1a", 0.1524, 0.754, 0.9704], ["O", "1a", 0.2059, 0.396, 0.0493], ["O", "1a", 0.2392, 0.0828, 0.8952], ["O", "1a", 0.2544, 0.6526, 0.4684], ["O", "1a", 0.3235, 0.1395, 0.5362], ["O", "1a", 0.3972, 0.0498, 0.2046], ["O", "1a", 0.3991, 0.5854, 0.7412], ["O", "1a", 0.4681, 0.2539, 0.6517], ["O", "1a", 0.5394, 0.3214, 0.1374], ["O", "1a", 0.5511, 0.8948, 0.7075], ["O", "1a", 0.5876, 0.7418, 0.3959], ["O", "1a", 0.6492, 0.8204, 0.038], ["O", "1a", 0.6497, 0.4702, 0.2523], ["O", "1a", 0.7075, 0.5522, 0.8935], ["O", "1a", 0.7428, 0.3975, 0.5833], ["O", "1a", 0.7556, 0.973, 0.1536], ["O", "1a", 0.8204, 0.0403, 0.6405], ["O", "1a", 0.8952, 0.708, 0.5486], ["O", "1a", 0.8979, 0.243, 0.0815], ["O", "1a", 0.9717, 0.1525, 0.7528]], "relaxed_in": "r²SCAN+U (U = 2.3 eV on Co and 2.5 eV on Fe)", "before_relaxation": {"source": "a calculated one from the Alexandria database", "space_group": "R3", "cell": {"a": 8.649, "c": 20.199}, "sites": [["Co", "3a", 0, 0, 0], ["Co", "3a", 0, 0, 0.1443], ["Co", "3a", 0, 0, 0.4967], ["Fe", "3a", 0, 0, 0.3518], ["Fe", "3a", 0, 0, 0.6419], ["Fe", "3a", 0, 0, 0.8532], ["P", "9b", 0, 0.2971, 0.2465], ["P", "9b", 0.0002, 0.7027, 0.7475], ["O", "9b", 0.0095, 0.8322, 0.4251], ["O", "9b", 0.011, 0.1789, 0.9256], ["O", "9b", 0.0105, 0.8066, 0.8096], ["O", "9b", 0.0148, 0.2043, 0.308], ["O", "9b", 0.1397, 0.4616, 0.8501], ["O", "9b", 0.14, 0.6768, 0.352], ["O", "9b", 0.1652, 0.6755, 0.7364], ["O", "9b", 0.1656, 0.4888, 0.2348]]}}, "notes_on_the_results": {"notes": ["The crystal's structure is within 0.1 Å of space group R3.", "The crystal's relaxation began in space group R3 with 36 atoms in the primitive cell, and didn't keep that symmetry.", "Through its 6 O, Co1 shares a face with 1 Co, and corners with 6 P. Through its 6 O, Co2 shares faces with 1 Co and 1 Fe, and corners with 6 P. Through its 6 O, Co3 shares faces with 2 Fe, and corners with 6 P. Through its 6 O, each Fe shares a face with 1 Co, and corners with 6 P. Through its 4 O, each P shares corners with 3 Co and 3 Fe.", "No other structure of this formula was found to lie lower.", "The magnetic order is undecided, since the runs disagree on how the lowest states rank.", "Against the structure on which the magnetic orders were first compared, the lowest one's relaxation strains the crystal by up to 2.3% and shifts atoms by up to 0.09 Å.", "Occupations of the d shells' natural orbitals, out of 1 for each spin, with U = 2.3 eV on Co and 2.5 eV on Fe: Co2, majority 1.00 × 3, 0.99 × 2 and minority 1.00, 0.39, 0.26, 0.13, 0.11; Co1, majority 1.00 × 3, 0.99 × 2 and minority 1.00, 0.28, 0.26, 0.16 × 2; Co3, majority 1.00 × 3, 0.99 × 2 and minority 1.00, 0.35, 0.29, 0.13, 0.12; Fe3, majority 1.00, 0.99 × 4 and minority 0.22, 0.21, 0.11 × 2, 0.08. Other sites are left out.", "The electrons with a U may settle in several states, and this is the lowest that a search found in this cell. The orbitals with a U have less symmetry than the starting structure, and the atoms were free to follow.", "The band gap runs from the top of the valence bands at the zone-boundary point k = (0.5, 0.5, 0.5) in the majority spin to the bottom of the conduction bands at Γ in the other. The least direct gap within one spin lies at Γ. Here k is in the reciprocal axes of the conventional cell."]}, "run_times": {"relaxation_and_ground_state": ["The learned potential PET-OMat, first guess at the structure, which DFT may not use (36 atoms): 18 s on 4 vCPUs (AMD EPYC).", "r²SCAN+U single point, 6 runs (36 atoms, spin-polarised): from 50 s to 13 min (both of those: 3×3×3 k-mesh) on 16 vCPUs, summing to 45 min.", "r²SCAN+U search for the lowest filling of the orbitals, 3 runs (36 atoms, spin-polarised, light settings): from 3.1 min (8 k-points) to 31 min (9 k-points) on 4 vCPUs (Intel Xeon), summing to 53 min.", "r²SCAN+U single point, 62 runs: from 22 s (36 atoms, 3×3×3 k-mesh, spin-polarised, light settings) to 13 min (72 atoms, 108 k-points, spin-polarised) on 16 vCPUs, summing to 2.4 h.", "r²SCAN+U relaxation, 15 runs (spin-polarised): from 3.0 min (36 atoms, 6×6×6 k-mesh, 2 steps) to 31 min (72 atoms, 60 k-points, 14 steps) on 16 vCPUs, summing to 3.4 h.", "r²SCAN+U single point with band energies, 2 runs (36 atoms, 6×6×6 k-mesh, spin-polarised): 4.0 min (bands at 29 k-points) and 9.7 min (bands at 228 k-points) on 16 vCPUs (Intel Xeon).", "Together these used 112 vCPU-hours."]}}